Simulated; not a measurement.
{"formula": "Gd2Mn3Sb4S12", "space_group": "P-1", "property": "Bader charges", "method": {"name": "r²SCAN, with Bader's analysis of the density", "program": "our DFT code", "known_error": "In our tests on over 100 crystals, our DFT code's and VASP's mean charges of an element differed by 0.01 e in the median, and by about 0.3 e at most, in perchlorates, where our DFT code's match a calculation with all the electrons."}, "notes": ["Sites are numbered by element in the order of the structure's list, and are given only where an element's atoms differ by 0.05 e or more.", "A Bader charge is not an oxidation state: in a salt it's usually smaller, and in an alloy it also counts how the atoms share the space.", "Our own script averages the atoms' charges, and gives any maximum of the density on a bond between two like atoms of a non-metal or metalloid to those atoms.", "The values leave out spin–orbit coupling.", "The remaining notes are on the crystal's structure and ground state.", "A non-collinear magnetic order, of which none was calculated, may be lower.", "r²SCAN can choose the wrong magnetic order, or give one to a crystal that really has none."], "caution": "The crystal's structure or ground state is in some doubt; see the notes after the results.", "structure": {"cell": {"a": 3.862, "b": 10.185, "c": 12.117, "alpha": 93.62, "beta": 98.57, "gamma": 100.64}, "sites": [["Gd", "2i", 0.1138, 0.3468, 0.8625], ["Mn", "1a", 0, 0, 0], ["Mn", "2i", 0.2226, 0.9935, 0.3819], ["Sb", "2i", 0.2822, 0.7343, 0.8205], ["Sb", "2i", 0.4873, 0.3355, 0.5529], ["S", "2i", 0.0819, 0.4714, 0.6542], ["S", "2i", 0.1379, 0.0859, 0.1962], ["S", "2i", 0.1863, 0.8616, 0.544], ["S", "2i", 0.2685, 0.4446, 0.1008], ["S", "2i", 0.4173, 0.8174, 0.0249], ["S", "2i", 0.479, 0.198, 0.7136]], "relaxed_in": "r²SCAN", "starting_structure": "a measured one from the Crystallography Open Database"}, "values": {"mean_charges_e": {"Gd": 1.94, "Mn": 1.27, "Sb": 1.29, "S": -1.07}, "charges_of_unlike_sites_e": {"Sb1": 1.32, "Sb2": 1.26, "S1": -0.96, "S2": -1.01, "S3": -1.13, "S4": -1.13, "S5": -1.11, "S6": -1.08}, "mean_basin_volumes_Å3": {"Gd": 16.6, "Mn": 11.8, "Sb": 21.8, "S": 25.5}}, "ground_state": {"method": "r²SCAN", "program": "our DFT code", "energy_above_hull_meV_per_atom": 14, "magnetic_order": "antiferromagnetic"}, "notes_on_the_results": {"notes": ["The remaining notes are on the crystal's structure and ground state.", "The crystal's relaxation began in space group C2/m with 21 atoms in the primitive cell, and didn't keep that symmetry.", "Without a U, the gap in r²SCAN of a compound with moments on an open d shell can be several times too narrow."]}, "run_times": {"this_property": ["Our DFT code, r²SCAN single point with Bader charges (42 atoms, 48 k-points, spin-polarised): 2.1 min on 16 vCPUs (AMD EPYC)."]}}